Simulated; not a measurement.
{"formula": "Na2C2O4", "space_group": "P2_1/c", "property": "effective masses", "method": {"name": "r²SCAN without spin–orbit coupling or phonons, as the bare bands' conductivity masses, averaged over each edge's carriers at 300 K", "program": "The DFT code and BoltzTraP2 26.3.1"}, "notes": ["A carrier's mass is the harmonic mean over directions.", "The distance to the next band is the least at one k-point, among the states within 0.1 eV of the edge.", "Values are capped at 50 mₑ. A heavier mass is only rough, and the interpolation's noise can make it far too light.", "Coordinates of k are in the reciprocal axes of the conventional cell.", "The remaining notes are on the crystal's structure and ground state.", "The gap in r²SCAN is typically 20 to 30% too narrow, by our tests."], "caution": "Some of these results are doubtful; see the notes after them.", "structure": {"cell": {"a": 3.435, "b": 5.245, "c": 10.347, "beta": 92.44}, "sites": [["Na", "4e", 0.2005, 0.0565, 0.1439], ["C", "4e", 0.3851, 0.0429, 0.4361], ["O", "4e", 0.2752, 0.2292, 0.9301], ["O", "4e", 0.3276, 0.6224, 0.8496]], "relaxed_in": "r²SCAN", "starting_structure": "a measured one from the Crystallography Open Database"}, "values": {"electron_mass_mₑ": 3.0, "electron_masses_by_direction_mₑ": {"normal to the ab plane": 2.1, "along a": 2.8, "along b": 6.6}, "electron_density_of_states_mass_mₑ": 3.2, "effective_density_of_conduction_states_at_300_K_per_cm3": 1.4e+20, "conduction_bottom_at": "zone-boundary point k = (0.5, 0, 0)", "distance_to_the_next_conduction_band_eV": 0.13, "hole_mass_mₑ": 6.3, "hole_masses_by_direction_mₑ": {"at 17° from [101]": 4.2, "along b": 4.4, "at 34° from a": "over 50"}, "hole_density_of_states_mass_mₑ": 22, "effective_density_of_valence_states_at_300_K_per_cm3": 2.5e+21, "valence_top_at": "zone-boundary point k = (0.5, 0.5, −0.5)", "distance_to_the_next_valence_band_eV": 0.0}, "ground_state": {"method": "r²SCAN", "program": "dft", "energy_above_hull_meV_per_atom": 22, "magnetic_order": "none"}, "notes_on_the_results": {"notes": ["The valence band comes within 0.02 eV of its top at the zone-boundary point k = (0.5, 0, 0) too.", "Holes, whose edge lies at the zone-boundary point k = (0.5, 0.5, −0.5): 4.23 mₑ at 17° from [101], 4.38 along b and 75 at 34° from a, with a harmonic mean of 6.28. Their band comes within 0.02 eV of that edge at the zone-boundary point k = (0.5, 0, 0), where the gap counts as direct. Their density-of-states mass, with all bands and valleys, is 21.5 mₑ. Two bands meet at the edge.", "The remaining notes are on the crystal's structure and ground state.", "Learned potentials relaxed some other structures of this formula and put them higher, and DFT didn't calculate them, so one may still be lower."], "on_the_method": {"known_error": "We have no test on bands as narrow as its electrons' and holes', whose masses depend strongly on the functional, and whose real carriers often hop as small polarons."}}, "run_times": {"this_property": ["r²SCAN single point with band energies, 5 runs (16 atoms, 56 k-points): from 7 s (bands at 84 k-points) to 13 s (bands at 320 k-points) on 16 vCPUs (AMD EPYC), summing to 50 s.", "r²SCAN single point with band energies (16 atoms, 56 k-points, bands at 1 k-point): 7 s on 4 vCPUs (AMD EPYC).", "BoltzTraP2, band interpolation and Boltzmann transport (16 atoms, 6 bands, 608 irreducible k-points): 9 s on 4 vCPUs (AMD EPYC).", "Together these used 14 vCPU-minutes."]}}